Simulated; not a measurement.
{"formula": "Sc2MoC2", "space_group": "C2/c", "property": "electric field gradients and quadrupole couplings", "method": {"name": "r²SCAN", "program": "dft", "known_error": "In our tests on 74 crystals, 83 quadrupole couplings of various elements lay typically 10% from the measured ones, and within 25% four times in five, though small ones can be far off."}, "notes": ["The gradients are for atoms at rest. Vzz is the tensor's principal value of largest size. A coupling is the size of eQVzz/h, for the isotope's tabulated quadrupole moment Q (Stone, IAEA, INDC(NDS)-0833, 2021). A site's number counts its element's sites in the structure's order."], "caution": "Some of these results are doubtful; see the notes after them.", "values": {"sites": {"Sc1": {"Vzz_1e21_V_per_m2": -4.99, "asymmetry": 0.02, "Vzz_axis": "towards a neighbouring C", "isotope": "45Sc", "quadrupole_coupling_size_MHz": 26.5, "highest_NQR_line_MHz": 5.69}, "Sc2": {"Vzz_1e21_V_per_m2": 6.45, "asymmetry": 0.19, "Vzz_axis": "at 88° to its shortest bond (to C)", "isotope": "45Sc", "quadrupole_coupling_size_MHz": 34.3, "highest_NQR_line_MHz": 7.32}, "Mo": {"Vzz_1e21_V_per_m2": -11.6, "asymmetry": 0.41, "isotope": "95Mo", "quadrupole_coupling_size_MHz": 6.19, "highest_NQR_line_MHz": 1.8}, "C": {"Vzz_1e21_V_per_m2": 1.1, "asymmetry": 0.77}}}, "structure": {"cell": {"a": 5.475, "b": 9.779, "c": 5.49, "beta": 107.06}, "sites": [["Sc", "4e", 0, 0.0828, 0.25], ["Sc", "4e", 0, 0.7605, 0.25], ["Mo", "4e", 0, 0.4521, 0.25], ["C", "8f", 0.2301, 0.4173, -0.001]], "relaxed_in": "r²SCAN", "starting_structure": "a guess, made by putting other elements into another crystal's structure, and relaxing or resizing it with learned potentials"}, "ground_state": {"method": "r²SCAN", "program": "dft", "energy_above_hull_meV_per_atom": 0, "magnetic_order": "none"}, "notes_on_the_results": {"notes": ["At Mo and C, a coarser mesh of k-points may change the gradient by up to a quarter, or by 0.04 × 10²¹ V/m² where it is small."]}, "run_times": {"this_property": ["r²SCAN single point with electric field gradients, 2 runs (10 atoms): 15 s (1,440 k-points) and 24 s (3,000 k-points) on 16 vCPUs (AMD EPYC)."]}}